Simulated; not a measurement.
{"material": "amorphous SiO₂/largely crystalline HfO₂ with an oxide layer of 75% Sc and 25% Ti", "family": "dipole layers between amorphous silica and largely crystalline hafnia", "design": {"dopant": "Ti", "codopant": "Sc", "share": 75}, "added_cations_1e14_per_cm2": {"Sc": 5.44, "Ti": 1.81}, "method": "Learned potentials made this structure. NEP89 quenched the two films, and PET-MAD relaxed them, and then, with every mass set to 25 u, melted the middle of the stack at 5000 K, held it at 3200 K for 4.5 ps, cooled it to 1400 K in 9 ps and then to 100 K, and relaxed it. r²SCAN at 500 eV (PAW, Γ point, dipole correction) then relaxed it for up to 12 steps, towards 0.12 eV/Å. Atoms tagged 0 stayed where the potentials put them, and those tagged 2 moved as one body. The undoped stacks' and crystalline oxides' values were calculated beforehand in the DFT code, with the same PAW files. A threshold shift is the vacuum step of a blank, which is the same stack with a layer of HfO₂, less this stack's.", "check_against_measurements": "This method missed its check: for six elements, differences between mean shifts were 0.32 V off, where 0.25 was allowed and predicting no change gives 0.44. That supports a large change's direction, and not its size. The other quantities are unchecked. Measured with Sc alone, in other stacks: −0.05 V for a whole film of its oxide, with fixed charge taken out (Adachi et al., ECS Transactions 11(4), 157, 2007). Measured with Ti alone, in other stacks: about +0.25 V for 1 nm of its oxide (Maeng et al., Applied Physics Letters 96, 082905, 2010).", "limits": "There is no silicon channel, gate metal or fixed charge, and the layer was put at the interface by hand. The potentials have no explicit long-range electrostatics. PET-MAD's energies favour large dipoles more than r²SCAN's do, so it probably exaggerates differences between layers. The slab's free faces can set its gap. The melt's height is fixed by an assumed volume for each oxide, which the added thickness mostly repeats.", "note": "This is one small glass. Its step scatters from glass to glass by 0.6 to 1.2 V, depending on the layer, so only the mean of many is a prediction. A state's shares are as the DFT code divides it among the atoms, and another division would give other shares.", "zero_of_the_shifts": "The blank only adds HfO₂ to HfO₂, which should shift nothing, yet its vacuum step lies 0.26 ± 0.05 V from that of the stack with no layer, for an unknown cause. So the zero of these shifts is unsure by about that much, and those from the blank were mostly more negative than the measured ones. This layer's mean shift is negative from the blank and positive from the stack with no layer, so the calculation doesn't show which way it moves a threshold.", "threshold_shift_of_all_cells_V": {"mean": -0.134, "standard_error": 0.06, "cells": 128, "mean_from_the_stack_with_no_layer": 0.131}, "r2SCAN": {"vacuum_step_hafnia_less_silica_eV": -0.993, "slab_gap_eV": 3.331, "highest_filled_state_shares": {"O": 0.95, "Si": 0.0, "Hf": 0.05, "Sc": 0.0, "Ti": 0.0}, "lowest_empty_state_shares": {"O": 0.23, "Si": 0.01, "Hf": 0.07, "Sc": 0.02, "Ti": 0.68}, "threshold_shift_V": -0.634, "largest_force_left_eV_per_angstrom": 0.117, "dopants": {"Sc": {"effective_coordination_number": 4.83, "oxygen_bond_angstrom": 2.077, "share_of_its_oxygens_on_Si": 0.43, "share_of_its_oxygens_on_Hf": 0.7}, "Ti": {"effective_coordination_number": 4.84, "oxygen_bond_angstrom": 1.911, "share_of_its_oxygens_on_Si": 0.11, "share_of_its_oxygens_on_Hf": 0.89}}, "Si_O_Si_bridges": 41, "oxygens_on_one_Si": 14, "O_O_bonds": 0}, "structure_from_the_learned_potentials": {"cell_angstrom": [10.5, 10.5, 29.0], "elements": "O O O Si O Si Si Si O O O O O O Si O Si Si O O O O O O Si O Si O O Si Si Si O Si O O O Si Si O O O O O O O O Si O O O Si O Si O O O O O O Si O Si O Si O Si O Si O Si O O O O O O O Hf O O O O O O Hf Hf Hf O Hf O Hf O O Hf O O O O O O O O O O Hf O O Hf O O O O Hf O Hf Hf O O O O Hf O Hf O O Hf O O O Hf Hf O O Hf Hf Hf Hf O Hf Hf O O Hf Sc O Sc Ti O O Sc O Sc Ti O O Sc Sc O O O O O O O", "tags": "101000111111111001111000110001010101111100111011101011100000001001110000112112112122122211111222121211211222112211112222212112211111212222212221111111111111111111111", "positions_angstrom": [[5.493, 6.201, 15.144], [4.009, 0.845, 5.978], [4.978, 2.332, 13.533], [4.506, 9.771, 6.092], [3.148, 3.468, 6.445], [2.521, 4.906, 7.041], [3.525, 4.88, 9.986], [9.36, 2.937, 9.444], [4.316, 8.466, 14.018], [7.942, 6.627, 14.125], [2.14, 1.811, 12.771], [0.872, 9.983, 12.245], [2.408, 5.626, 10.904], [9.93, 4.934, 15.256], [4.506, 8.89, 12.476], [4.399, 2.02, 8.338], [7.486, 9.611, 6.284], [4.019, 1.901, 9.919], [5.3, 10.302, 12.668], [2.929, 0.779, 10.172], [7.782, 8.836, 12.573], [7.993, 0.663, 6.143], [10.472, 0.589, 6.527], [8.596, 8.468, 5.87], [7.637, 8.551, 10.969], [7.367, 6.93, 10.803], [9.773, 7.464, 6.426], [3.448, 8.718, 5.381], [9.188, 4.302, 8.555], [5.664, 1.368, 12.399], [3.411, 1.947, 7.04], [7.021, 5.784, 15.225], [0.634, 7.739, 5.536], [10.251, 4.067, 13.891], [2.069, 1.305, 7.698], [3.164, 9.056, 11.625], [1.524, 7.333, 12.682], [8.282, 8.25, 14.016], [1.866, 5.78, 12.418], [8.347, 2.969, 10.719], [2.666, 6.396, 6.333], [0.243, 10.16, 8.923], [9.03, 8.835, 10.243], [3.36, 3.331, 10.373], [8.751, 9.825, 18.032], [9.349, 5.873, 6.353], [6.438, 9.441, 10.191], [1.612, 8.651, 11.731], [1.036, 8.134, 10.291], [8.902, 1.745, 8.421], [5.329, 1.743, 10.865], [9.834, 4.478, 7.066], [5.027, 5.339, 10.442], [8.558, 2.384, 12.21], [0.35, 2.667, 9.95], [1.863, 9.152, 7.222], [10.144, 7.732, 8.002], [6.03, 9.548, 5.511], [9.42, 3.087, 6.261], [0.948, 4.583, 7.215], [9.185, 1.55, 6.821], [3.348, 5.159, 8.399], [5.776, 6.758, 10.508], [7.209, 9.273, 7.847], [2.166, 7.961, 6.107], [5.168, 7.6, 11.755], [10.334, 8.635, 9.341], [9.86, 1.444, 12.343], [1.078, 0.036, 7.583], [4.611, 9.432, 7.69], [5.838, 8.989, 8.645], [5.655, 7.423, 9.033], [7.759, 6.122, 16.696], [2.56, 5.518, 16.49], [1.431, 4.251, 23.566], [4.811, 0.653, 16.025], [0.603, 0.722, 19.876], [3.87, 0.742, 23.616], [8.131, 8.086, 17.253], [10.148, 2.611, 17.82], [1.466, 2.504, 21.61], [7.176, 4.164, 15.425], [1.43, 0.75, 23.563], [6.683, 7.745, 23.567], [10.078, 7.807, 16.79], [5.308, 4.245, 22.093], [0.059, 4.247, 22.091], [7.976, 5.994, 23.191], [0.096, 4.188, 20.064], [6.518, 5.937, 19.451], [2.577, 2.191, 17.895], [0.693, 6.186, 16.205], [7.888, 2.157, 16.677], [3.873, 4.244, 23.617], [5.307, 0.743, 22.094], [9.12, 0.746, 23.619], [2.964, 5.264, 13.519], [1.468, 9.495, 21.609], [1.103, 9.849, 17.487], [9.123, 4.246, 23.616], [10.394, 5.419, 17.856], [1.655, 7.734, 15.337], [9.439, 2.498, 21.801], [2.411, 7.368, 18.914], [9.936, 0.501, 15.698], [7.974, 9.493, 23.192], [9.444, 9.499, 21.803], [4.191, 2.493, 21.803], [1.413, 9.342, 19.413], [0.729, 2.919, 14.5], [6.718, 5.996, 21.608], [9.442, 5.996, 21.797], [5.493, 4.23, 20.062], [1.151, 2.617, 19.308], [5.465, 7.734, 20.017], [0.66, 0.944, 13.876], [7.973, 2.495, 23.194], [4.192, 9.492, 21.801], [6.719, 9.49, 21.61], [6.682, 4.248, 23.564], [1.432, 7.744, 23.56], [7.095, 9.881, 19.476], [1.469, 5.992, 21.604], [1.048, 5.923, 19.505], [3.928, 3.403, 15.685], [4.193, 5.993, 21.8], [0.057, 0.749, 22.093], [5.628, 0.723, 19.924], [3.316, 9.822, 18.795], [7.716, 4.288, 18.755], [3.75, 4.181, 17.615], [8.703, 4.102, 17.051], [9.124, 7.744, 23.613], [1.91, 10.452, 15.139], [0.06, 7.745, 22.088], [5.311, 7.743, 22.094], [2.724, 5.993, 23.189], [2.722, 2.495, 23.192], [3.872, 7.743, 23.617], [4.248, 8.004, 18.429], [2.724, 9.492, 23.191], [6.716, 2.494, 21.611], [6.68, 0.744, 23.564], [6.497, 2.547, 19.41], [5.407, 9.352, 15.591], [0.194, 7.776, 19.983], [3.148, 3.198, 13.853], [0.557, 9.184, 15.774], [4.94, 5.949, 18.123], [7.254, 1.553, 12.668], [3.62, 6.817, 15.053], [7.847, 7.484, 19.111], [2.944, 0.415, 17.013], [9.176, 1.059, 17.322], [6.189, 9.118, 17.78], [2.435, 4.413, 19.132], [5.734, 2.494, 15.726], [1.23, 1.253, 10.968], [5.407, 2.931, 17.734], [7.389, 8.815, 15.312], [8.844, 3.585, 13.281], [0.517, 4.932, 12.751], [9.8, 8.717, 14.32], [8.009, 1.218, 19.218], [4.02, 8.283, 16.491]]}, "structure_after_r2SCAN": {"cell_angstrom": [10.5, 10.5, 29.0], "elements": "O O O Si O Si Si Si O O O O O O Si O Si Si O O O O O O Si O Si O O Si Si Si O Si O O O Si Si O O O O O O O O Si O O O Si O Si O O O O O O Si O Si O Si O Si O Si O Si O O O O O O O Hf O O O O O O Hf Hf Hf O Hf O Hf O O Hf O O O O O O O O O O Hf O O Hf O O O O Hf O Hf Hf O O O O Hf O Hf O O Hf O O O Hf Hf O O Hf Hf Hf Hf O Hf Hf O O Hf Sc O Sc Ti O O Sc O Sc Ti O O Sc Sc O O O O O O O", "tags": "101000111111111001111000110001010101111100111011101011100000001001110000112112112122122211111222121211211222112211112222212112211111212222212221111111111111111111111", "positions_angstrom": [[5.134, 6.066, 15.07], [4.009, 0.845, 5.978], [4.785, 2.21, 13.489], [4.506, 9.771, 6.092], [3.148, 3.468, 6.445], [2.521, 4.906, 7.041], [3.478, 4.856, 9.982], [9.31, 2.94, 9.448], [4.053, 8.352, 13.946], [7.557, 6.498, 13.986], [1.941, 1.656, 12.705], [0.702, 9.859, 12.231], [2.289, 5.575, 10.826], [9.666, 4.863, 15.12], [4.339, 8.811, 12.438], [4.399, 2.02, 8.338], [7.486, 9.611, 6.284], [3.934, 1.87, 9.896], [5.135, 10.209, 12.667], [2.82, 0.77, 10.121], [7.599, 8.821, 12.541], [7.993, 0.663, 6.143], [10.472, 0.589, 6.527], [8.596, 8.468, 5.87], [7.558, 8.553, 10.944], [7.311, 6.924, 10.801], [9.773, 7.464, 6.426], [3.448, 8.718, 5.381], [9.188, 4.302, 8.555], [5.513, 1.262, 12.376], [3.411, 1.947, 7.04], [6.662, 5.644, 15.1], [0.634, 7.739, 5.536], [10.05, 4.002, 13.78], [2.069, 1.305, 7.698], [3.028, 9.001, 11.54], [1.437, 7.241, 12.656], [7.96, 8.105, 13.959], [1.692, 5.68, 12.324], [8.213, 2.915, 10.648], [2.666, 6.396, 6.333], [0.243, 10.16, 8.923], [8.95, 8.861, 10.21], [3.319, 3.309, 10.374], [8.317, 9.694, 17.92], [9.349, 5.873, 6.353], [6.378, 9.461, 10.175], [1.492, 8.564, 11.714], [0.923, 8.055, 10.277], [8.902, 1.745, 8.421], [5.221, 1.647, 10.843], [9.834, 4.478, 7.066], [4.974, 5.318, 10.443], [8.384, 2.281, 12.122], [0.281, 2.671, 10.002], [1.863, 9.152, 7.222], [10.144, 7.732, 8.002], [6.03, 9.548, 5.511], [9.42, 3.087, 6.261], [0.948, 4.583, 7.215], [9.185, 1.55, 6.821], [3.348, 5.159, 8.399], [5.725, 6.737, 10.498], [7.209, 9.273, 7.847], [2.166, 7.961, 6.107], [5.071, 7.57, 11.719], [10.266, 8.64, 9.335], [9.668, 1.31, 12.222], [1.078, 0.036, 7.583], [4.611, 9.432, 7.69], [5.838, 8.989, 8.645], [5.655, 7.423, 9.033], [7.421, 5.982, 16.556], [2.202, 5.348, 16.34], [0.915, 4.075, 23.442], [4.452, 0.498, 15.987], [0.107, 0.557, 19.764], [3.354, 0.566, 23.492], [7.76, 7.916, 17.202], [9.729, 2.456, 17.682], [0.95, 2.328, 21.486], [6.841, 4.025, 15.298], [0.914, 0.575, 23.439], [6.166, 7.569, 23.443], [9.724, 7.698, 16.758], [4.791, 4.069, 21.969], [-0.457, 4.071, 21.967], [7.459, 5.818, 23.067], [-0.401, 3.999, 19.94], [6.031, 5.764, 19.337], [2.165, 2.026, 17.821], [0.355, 6.071, 16.171], [7.478, 1.987, 16.548], [3.356, 4.068, 23.493], [4.791, 0.567, 21.97], [8.604, 0.571, 23.495], [2.763, 5.125, 13.417], [0.952, 9.319, 21.485], [0.648, 9.799, 17.388], [8.607, 4.07, 23.492], [9.923, 5.251, 17.74], [1.304, 7.605, 15.28], [8.922, 2.322, 21.677], [1.843, 7.168, 18.627], [9.565, 0.394, 15.535], [7.458, 9.318, 23.068], [8.928, 9.323, 21.679], [3.674, 2.318, 21.679], [0.907, 9.182, 19.278], [0.518, 2.839, 14.372], [6.201, 5.82, 21.483], [8.926, 5.82, 21.673], [4.999, 4.061, 19.939], [0.692, 2.451, 19.196], [4.941, 7.542, 19.895], [0.416, 0.849, 13.799], [7.456, 2.32, 23.07], [3.676, 9.317, 21.677], [6.202, 9.314, 21.486], [6.166, 4.072, 23.439], [0.916, 7.568, 23.436], [6.622, 9.734, 19.36], [0.952, 5.816, 21.48], [0.543, 5.744, 19.402], [3.55, 3.206, 15.589], [3.676, 5.817, 21.676], [-0.46, 0.573, 21.969], [5.144, 0.558, 19.786], [2.834, 9.603, 18.734], [7.243, 4.131, 18.612], [3.302, 3.987, 17.507], [8.296, 3.965, 16.949], [8.608, 7.568, 23.489], [1.58, 10.317, 15.092], [-0.457, 7.569, 21.964], [4.794, 7.567, 21.97], [2.207, 5.817, 23.065], [2.206, 2.319, 23.068], [3.356, 7.567, 23.493], [3.726, 7.783, 18.302], [2.207, 9.316, 23.067], [6.2, 2.318, 21.486], [6.163, 0.568, 23.439], [6.043, 2.381, 19.306], [5.081, 9.207, 15.577], [-0.29, 7.607, 19.871], [2.927, 3.07, 13.728], [0.193, 9.041, 15.676], [4.483, 5.77, 17.994], [7.098, 1.451, 12.618], [3.266, 6.701, 14.934], [7.378, 7.305, 19.03], [2.571, 0.25, 16.945], [8.786, 0.895, 17.162], [5.774, 8.922, 17.671], [1.944, 4.26, 19.004], [5.382, 2.322, 15.66], [1.078, 1.13, 10.903], [4.987, 2.776, 17.631], [7.07, 8.659, 15.248], [8.657, 3.482, 13.183], [0.312, 4.873, 12.631], [9.494, 8.504, 14.272], [7.542, 1.062, 19.12], [3.602, 8.171, 16.385]]}, "run_times": ["melt and quench of 2 cells with the learned potential PET-MAD, 64 runs (165 atoms): 2,443 to 5,454 s each on 4 vCPUs (AMD EPYC, Intel Xeon).", "r²SCAN relaxation, 128 runs (165 atoms): 82 to 1,142 s each on 16 vCPUs (AMD EPYC, Intel Xeon).", "HSE06 single point, 4 runs (165 atoms): 401 to 666 s each on 16 vCPUs (AMD EPYC)."]}